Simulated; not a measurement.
{"formula": "Mn2AuC", "space_group": "P6_3/mmc", "property": "Bader charges", "method": {"name": "r²SCAN, with Bader's analysis of the density", "program": "our DFT code", "known_error": "In our tests on over 100 crystals, our DFT code's and VASP's mean charges of an element differed by 0.01 e in the median, and by about 0.3 e at most, in perchlorates, where our DFT code's match a calculation with all the electrons."}, "notes": ["A Bader charge is not an oxidation state: in a salt it's usually smaller, and in an alloy it also counts how the atoms share the space.", "Our own script averages the atoms' charges, and gives any maximum of the density on a bond between two like atoms of a non-metal or metalloid to those atoms.", "Electrons between the atoms, as in an electride, count as an atom's unless the density has a maximum there.", "The values leave out spin–orbit coupling.", "The remaining notes are on the crystal's structure and ground state.", "r²SCAN can give a metal moments that are too large, or that the real one lacks, and can choose the wrong order."], "values": {"mean_charges_e": {"Mn": 1.03, "Au": -0.65, "C": -1.41}, "mean_basin_volumes_Å3": {"Mn": 9.5, "Au": 20.1, "C": 10.0}}, "structure": {"cell": {"a": 2.945, "c": 13.057}, "sites": [["Mn", "4f", "1/3", "2/3", 0.5813], ["Au", "2c", "1/3", "2/3", 0.25], ["C", "2a", 0, 0, 0]], "relaxed_in": "r²SCAN", "starting_structure": "a calculated one from the Open Quantum Materials Database"}, "ground_state": {"method": "r²SCAN", "program": "our DFT code", "energy_above_hull_meV_per_atom": 153, "magnetic_order": "antiferromagnetic"}, "run_times": {"this_property": ["Our DFT code, r²SCAN single point with Bader charges (8 atoms, 1,156 k-points, spin-polarised): 33 s on 16 vCPUs (Intel Xeon)."]}}